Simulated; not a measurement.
{"formula": "Rb2NpS2Cl2", "space_group": "I4/mmm", "property": "magnetic ground state among collinear orders", "method": {"name": "r²SCAN+rVV10", "program": "dft", "known_error": "On compounds of Ce, Yb and the actinides in our tests, it told rightly whether a magnet has a net moment or is an antiferromagnet in 29 of 41, and gave moments to 30 of 43 that have no magnetic order."}, "notes": ["The moments are spins alone, and a site's is that within a sphere whose radius is about 0.4 of its atom's shortest bond.", "A partly filled 5f shell has several states in r²SCAN, and a calculation can end in one that is up to 0.1 eV per atom above the lowest, with another gap and another ranking of the magnetic orders.", "The moments on neptunium are the spins alone, without the orbital moment, which opposes the spin and is usually as large or larger. The real moments on neptunium, and their order, may be quite different, or they may vanish.", "r²SCAN puts the filled 5f levels of neptunium too high and the empty ones too low, so the real gap may be much wider than r²SCAN's."], "caution": "Some of these results are doubtful; see the notes after them.", "structure": {"cell": {"a": 5.238, "c": 16.474}, "sites": [["Rb", "4e", 0, 0, 0.3624], ["Np", "2a", 0, 0, 0], ["S", "4c", 0, 0.5, 0], ["Cl", "4e", 0, 0, 0.1651]], "relaxed_in": "r²SCAN+rVV10", "starting_structure": "a calculated one from the Alexandria database"}, "values": {"magnetic_order": "antiferromagnetic", "kind_of_order_is_decided_in_this_method": true, "net_moment_μB_per_formula_unit": 0.0, "site_moments_μB": {"Np": [2.9, -2.9]}, "list_of_orders": [{"order": "the ground state's order (spins opposed in all of the Np–Np pairs at 5.24 Å and half at 9.03 Å)", "energy_meV_per_magnetic_atom": -10.9}, {"order": "spins opposed in half of the Np–Np pairs at 5.24 Å and half at 9.03 Å", "energy_meV_per_magnetic_atom": -4.6}, {"order": "spins opposed in none of the Np–Np pairs at 5.24 Å and all at 9.03 Å", "energy_meV_per_magnetic_atom": 0.0}, {"order": "parallel spins", "energy_meV_per_magnetic_atom": 0}]}, "ground_state": {"method": "r²SCAN+rVV10", "program": "dft", "energy_above_hull_meV_per_atom": null}, "notes_on_the_results": {"notes": ["By their coarse meshes of k-points, the list's energies can be several meV off.", "Spins are opposed in all of the Np–Np pairs at 5.24 Å and in none at 7.41 Å. The spins form alternating (110) layers, 3.7 Å apart. The pairs that S bridges at over 140° are Np–S–Np at 5.24 Å (180°), all opposed.", "This is the lowest state found from five collinear starts. The list's distances and energies, per Np, are from rougher runs with fewer k-points, on the structure relaxed from parallel spins. With the full k-points, and relaxed only where that promised a gain, this state lies 10.9 meV per Np below parallel spins. Relaxing this order promised next to no gain, so its structure is the one to which the parallel start relaxed. The list leaves out the state without moments, which lies at +2272.", "The f electrons can settle in several states here, and a plain start needn't reach the lowest. So after a first relaxation and search of the magnetic orders, the DFT code searched for it, on coarse settings and with no symmetry imposed. The r²SCAN+rVV10 structure and order were then found again, starting from that search's orbitals. A lower state may still exist, as in a larger cell. The starts and orders that this record tells of are the second search's. Each search of the orbitals was also tried with a negligible U, of 10⁻⁶ eV, which can change where it ends. The crystal isn't compared with competing phases, since their orbitals weren't searched in that way. The ground state wasn't run with spin–orbit coupling, since such a run can't be started from chosen orbitals here."]}}